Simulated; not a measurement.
{"formula": "Ba3CaPa2O9", "space_group": "P-3m1", "property": "refractive index and optical absorption", "method": {"name": "r²SCAN by independent particles, moved to HSE06's gap, without excitons, local fields, phonons or spin–orbit coupling", "program": "dft", "known_error": "In our tests on 54 crystals with direct gaps over 1.2 eV, it missed the refractive index measured below the gap by 3% on average, while Abbe numbers were about a quarter too high, and absorption near the edge was often only half the measured."}, "notes": ["If p, d or f levels of Pa form a band edge, spin–orbit coupling mixes them, which can brighten a weak or forbidden transition, though not one that parity forbids. r²SCAN misplaces the f levels of Pa, so the transitions from or to them are unreliable.", "The onsets share the error of HSE06's gap. In our three tests on gaps that end in an empty f level, HSE06 without spin–orbit coupling lay 0 to 1.1 eV above the measured optical gap.", "The remaining notes are on the crystal's structure and ground state.", "Few compounds of Pa have been made, so a missing competing phase is likelier than usual.", "Where empty 5f levels set the gap, that in r²SCAN can be far narrower than a hybrid functional's, and we haven't tested it against measurement.", "With spin–orbit coupling a gap in r²SCAN is usually too narrow, so it needn't be nearer the real one than the gap without."], "caution": "Some of these results are doubtful; see the notes after them.", "structure": {"cell": {"a": 6.235, "c": 7.674}, "sites": [["Ba", "1a", 0, 0, 0], ["Ba", "2d", "1/3", "2/3", 0.3551], ["Ca", "1b", 0, 0, 0.5], ["Pa", "2d", "1/3", "2/3", 0.8304], ["O", "3e", 0.5, 0, 0], ["O", "6i", 0.1732, 0.8268, 0.6722]], "relaxed_in": "r²SCAN", "starting_structure": "a calculated one from the Alexandria database"}, "values": {"refractive_index_at_long_wavelengths": 1.92, "electronic_permittivity": 3.7, "refractive_index_at_589_nm": 1.95, "refractive_index_at_589_nm_by_polarisation": {"across c": 1.95, "along c": 1.96}, "birefringence_at_long_wavelengths": 0.013, "birefringence_at_589_nm": 0.014, "abbe_number": 43, "onset_of_direct_absorption_at_1_per_μm_eV": 5.83, "onset_above_band_gap_eV": 0.6, "onset_of_direct_absorption_at_10_per_μm_eV": 6.24, "direct_absorption_at_589_nm_per_μm": 0, "efficiency_of_an_ideal_solar_cell_0.5_μm_thick_by_direct_absorption_percent": 0.0}, "ground_state": {"method": "r²SCAN", "program": "dft", "energy_above_hull_meV_per_atom": 3, "magnetic_order": "none"}, "notes_on_the_results": {"notes": ["Every transition is moved up by 1.56 eV, which makes the least direct gap 5.35 eV, as in HSE06. The band gap in HSE06 is 5.24 eV, and without phonons nothing is absorbed between the two.", "The transition across r²SCAN's least direct gap, at M, is forbidden or nearly so: its Kane energy 2|p|²/m is under 0.01 eV. The first transition at that point whose mean Kane energy is 1 eV or more lies 1.88 eV higher.", "Direct absorption that is under 1 per μm, but can still matter in a thick piece, begins at the least direct gap of 5.35 eV.", "The polarisations' onsets lie close together: their spread, from where one reaches 1 per μm to where all do, is 0.03 eV.", "Up to 12 eV, the mean ε₂, smoothed by 0.1 eV, has a peak of 7.2 at 8.9 eV.", "Spin–orbit coupling, which is left out, narrows the least direct gap by 0.36 eV, and may move the onsets by as much."]}, "run_times": {"this_property": ["HSE06 single point with band energies (15 atoms, 18 k-points, bands at 2 k-points): 37 s on 16 vCPUs (AMD EPYC).", "r²SCAN single point with independent-particle optics (15 atoms, 100 k-points, 157 bands, k·p interpolation between the k-points): 1.9 min on 4 vCPUs (Intel Xeon).", "r²SCAN single point with independent-particle optics (15 atoms, 100 k-points, 1 k-point for the optics, 73 empty bands): 30 s on 4 vCPUs (Intel Xeon).", "Together these used 20 vCPU-minutes."]}}